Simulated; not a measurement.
{"formula": "AgAlSeS", "space_group": "Cc", "property": "point defect", "of": {"defect": "Mg on Al's site"}, "method": {"name": "HSE06 supercell at one k-point, with the atoms held where r²SCAN left them after a search in PBEsol, and corrected for its size", "program": "VASP 6.6.1, with our DFT code for the band gap and the permittivities, and pydefect 0.10.1 for the correction", "known_error": "Only two deep acceptors' levels were checked, which were 0.06 and 0.13 eV deeper than measured."}, "notes": ["Charges from +1 to −1 were calculated, in a supercell of 48 atoms whose images lie 10.7 Å apart. There, at one mean-value k-point, away from Γ, VASP relaxed ten defect structures with PBEsol, and then, with r²SCAN, the best at each charge that the defect held. A relaxation stops, often at its first step in the second functional, once it is predicted to gain under 4 meV more in the first or 8 meV in the second, and that gain is counted. One that runs out of steps may have up to 50 meV left. The size correction (after Kumagai and Oba) uses a static permittivity of 7.8 to 8.3 by axis.", "Only the nearest neighbours are listed, so longer bonds may be left out.", "The remaining notes are on the crystal's structure and ground state.", "r²SCAN puts Cu's and Ag's filled d levels too high, so such a compound's gap is typically 0.6 to 1.1 eV too narrow, and can close."], "caution": "Some of these results are doubtful; see the notes after them.", "values": {"host_band_gap_eV": 2.68, "stable_charges": [0, -1], "transition_levels": [{"charges": "0/-1", "above_valence_band_eV": null, "below_conduction_band_eV": null}]}, "structure": {"cell": {"a": 8.291, "b": 8.303, "c": 6.677, "beta": 127.36}, "sites": [["Ag", "4a", 0, 0.1414, 0], ["Al", "4a", 0.016, 0.3799, 0.5011], ["Se", "4a", 0.1545, 0.1399, 0.747], ["S", "4a", 0.1173, 0.4013, 0.2543]], "relaxed_in": "r²SCAN", "starting_structure": "a calculated one, made by putting other elements into a structure from the Materials Project or the Crystallography Open Database and relaxing it with the learned potential PET-OMat"}, "ground_state": {"method": "r²SCAN", "program": "our DFT code", "energy_above_hull_meV_per_atom": 4, "magnetic_order": "none"}, "notes_on_the_results": {"notes": ["VASP then ran HSE06 on two of the defect's structures and on the perfect cell, with the atoms held. Those are the states that were stable in r²SCAN or might become so, and the hybrid hasn't tested any other charge. The valence-band top is the perfect cell's highest level, moved by r²SCAN's step from its k-point to the true top, and the gap of 2.7 eV is HSE06's by our DFT code.", "A carrier is widely spread in the hybrid. In so small a cell its exchange with itself and the size correction then make its level too deep, so that isn't settled. In our tests such acceptors came out 0.15 to 0.35 eV deeper than measured.", "As the Fermi level rises through the gap, the defect's charge goes from 0 to −1. (0/−1) isn't settled, and came out 0.35 eV above the valence-band top and 2.33 eV below the conduction-band bottom. No positive state was found to be stable in the gap.", "Counting from the valence-band top, the study from r²SCAN's energies, in the same gap, has (0/−1) at 0.19 eV.", "At a charge of −1, it has 2 S at 2.40 Å and 2 Se at 2.52 Å, where Al had 2 S at 2.27 Å and 2 Se at 2.39 Å. At a charge of 0, with one unpaired electron and 38% of the atoms' spin on three Se and one Ag, it has 2 S at 2.41 Å and 2 Se at 2.54 Å, where Al had 2 S at 2.27 Å and 2 Se at 2.39 Å.", "At a charge of 0 a carrier has a wide orbital, which in so small a cell gains up to 0.12 eV too much by exchange with itself, so it may be bound that much less.", "HSE06 often makes so wide a gap too narrow, by a few tenths of an eV or, in the widest, by over 2 eV, so levels may lie further from one edge or both than is given, and one just inside the true gap may be missed."]}, "run_times": {"this_property": ["Our DFT code, r²SCAN single point (8 atoms, 60 k-points): 10 s on 4 vCPUs (AMD EPYC).", "Our DFT code, HSE06 single point with band energies (8 atoms, 60 k-points, bands at 3 k-points): 54 s on 16 vCPUs (AMD EPYC).", "Our DFT code, r²SCAN single point with band energies (8 atoms, 5×5×5 k-mesh, bands at 4 k-points): 14 s on 4 vCPUs (AMD EPYC).", "Our DFT code, r²SCAN DFPT Γ-point phonons, permittivity and Born charges with their ground state (8 atoms, 80 k-points, further k-points of its own for the field's response): 42 s on 16 vCPUs (AMD EPYC).", "pydefect, finite-size charge corrections, 16 runs: 2 to 4 s each on 4 vCPUs (AMD EPYC), summing to 40 s.", "Its runs, timed or not, include those on the perfect crystal, and the semilocal search for the defect's structures."]}}